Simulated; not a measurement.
{"formula": "MnGa2Cl8", "space_group": "Pc", "property": "band gap and magnetic moments under pressure", "method": {"name": "r²SCAN+U+rVV10 (U = 1.7 eV on Mn), from cells of slightly less and more volume with the shape and atoms relaxed, at 0 K", "program": "dft", "known_error": "In our tests of r²SCAN on nine mostly stiff crystals without moments, the gap's dE/d ln V was on average 1.0 eV from the measured one and its dE/dP 7 meV per GPa, though a soft crystal's error per GPa can be many times that, and those tests say nothing of a magnet's slopes."}, "notes": ["Its molecules, chains or layers are only weakly bound to one another, so the modulus, and any slope per GPa, is rough.", "The remaining notes are on the crystal's structure and ground state.", "In our tests on five chlorides and bromides, the gap in r²SCAN with a U was up to 1.5 eV too narrow.", "r²SCAN+U+rVV10 can choose the wrong magnetic order, or give one to a crystal that really has none."], "caution": "Some of these results are doubtful; see the notes after them.", "structure": {"cell": {"a": 6.975, "b": 6.385, "c": 12.627, "beta": 92.87}, "sites": [["Mn", "2a", 0, 0.2492, 0], ["Ga", "2a", 0.1618, 0.0712, 0.2382], ["Ga", "2a", 0.5633, 0.4327, 0.0415], ["Cl", "2a", 0.0539, 0.3871, 0.1921], ["Cl", "2a", 0.1664, 0.0707, 0.577], ["Cl", "2a", 0.2967, 0.4327, 0.9383], ["Cl", "2a", 0.4299, 0.0724, 0.3241], ["Cl", "2a", 0.5391, 0.4073, 0.6871], ["Cl", "2a", 0.6729, 0.1084, 0.0588], ["Cl", "2a", 0.7957, 0.4332, 0.4475], ["Cl", "2a", 0.9282, 0.0874, 0.8188]], "relaxed_in": "r²SCAN+U+rVV10 (U = 1.7 eV on Mn)", "starting_structure": "a calculated one from the Materials Cloud three-dimensional crystals database, as copied in the data set Massive Atomic Diversity"}, "values": {"gap_slope_with_pressure_meV_per_GPa": -41.3, "gap_slope_with_log_volume_eV": 0.58, "least_direct_gap_slope_with_log_volume_eV": 0.54, "log_moment_slope_with_log_volume": 0.0, "hydrostatic_bulk_modulus_GPa": 14.0}, "ground_state": {"method": "r²SCAN+U+rVV10", "program": "dft", "energy_above_hull_meV_per_atom": 0, "band_gap_eV": 4.29, "magnetic_order": "ferromagnetic", "kind_of_order_is_decided_in_this_method": false}, "notes_on_the_results": {"notes": ["With 2% less and more volume (steps of 0.02 in ln V), and the shape and atoms relaxed, in the same magnetic order, the pressure changes by +0.30 and −0.26 GPa, which is a bulk modulus of 14.0 GPa. Each 1% of volume changes a by 0.17%, b by 0.56% and c by 0.27%, and the angles too.", "The r²SCAN+U+rVV10 gap changes by −12 meV when squeezed and by +11 meV when stretched, so dE/d ln V is 0.58 eV and dE/dP is −41.3 meV per GPa.", "The least direct gap changes by −11 meV when squeezed and by +11 meV when stretched, so its dE/d ln V is 0.54 eV and its dE/dP is −38.7 meV per GPa.", "The integral of the spin density's size, which is 0.46 μB per atom, changes by 0.00% when squeezed and by 0.00% when stretched, so d ln m/d ln V is 0.00. The net moment doesn't change.", "A slope of under 1 eV in the volume is within the method's error, so even its sign is unsure.", "The remaining notes are on the crystal's structure and ground state.", "The magnetic order is undecided, since the lowest states are too close to rank with confidence."]}, "run_times": {"this_property": ["r²SCAN+U+rVV10 relaxation in a fixed cell, 9 runs (22 atoms, 72 k-points, spin-polarised): from 37 s (1 step) to 2.3 min (6 steps) on 16 vCPUs (AMD EPYC), summing to 13 min.", "r²SCAN+U+rVV10 single point with band energies, 3 runs (22 atoms, 72 k-points, bands at 38 k-points, spin-polarised): 44 to 61 s each on 16 vCPUs (AMD EPYC), summing to 2.7 min.", "Together these used 4.1 vCPU-hours."]}}